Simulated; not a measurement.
{"material": "NiZn on 6H-SiC(000-1)", "family": "contacts to silicon carbide", "design": {"semiconductor": "6H-SiC", "face": "(000-1)", "contact": "NiZn"}, "name": "NiZn on 6H-SiC(000-1)", "semiconductor": "6H-SiC", "semiconductor_face": "(000-1)", "contact": "NiZn", "contact_structure": "relaxed from COD 1538139", "contact_space_group": "P4/mmm", "spin": "none, so any magnetic order is left out", "terminating_element": null, "segregated_element": null, "method": "Periodic cells of alternating semiconductor and contact, each with two interfaces and its own orientation of the contact, which takes the strain. The learned potential PET-MAD chose each cell's endings and arrangement. Our DFT code then relaxed all but the semiconductor's middle in r²SCAN (PAW, 480 eV). A barrier joins r²SCAN's Fermi level to the bulk's HSE06 band edges through the electrostatic potential in that middle, with spin–orbit coupling in the valence edge. It is the named face's, and the interface energy is the mean of that face's and the opposite one's. The interface energy is against the bulk semiconductor and the strained contact, whose strain energy is the learned potential's, at the chemical potentials given, which are in the middle of any range that is left free, and against the pure element for any added atoms. That with no reservoir has each cell at the potentials that favour it least, of those that the two crystals allow. A relaxation has settled once its forces are under 0.12 eV/Å and the next step promises under 0.03 eV, or once they are under 0.35 eV/Å and two steps have gained under 0.03 eV.", "check_against_measurements": {"summary": "This method failed its comparison with measurements on such contacts. Against 8 published barriers of cleanly laid or reacted contacts on bare 6H-SiC, it was 0.39 eV off (root mean square), and 0.18 eV too high on average. Seven more, on oxygen-covered 3C-SiC, were 0.71 eV too low. Over all 15, the difference between two contacts was 0.51 eV off, which is worse than the 0.41 eV of predicting none, and had the right sign in only 12 of 23 pairs that differ by 0.2 eV or more. Most compounds, and interface energies, are unchecked. The calculated gaps are 0.11 to 0.14 eV under the measured ones in Hara's thesis (Kyoto University). So these values are this method's, and aren't known to be a real contact's.", "properties": {}}, "notes": ["on this polar face the barrier is rough, as the potential's slope in the semiconductor's middle is followed in a straight line to the face", "every interface is clean and at 0 K; the search lets the outer 3 to 4 Å of each crystal mix, which for a reactive metal can take up most or all of the contact, as that may be only 11 Å thick", "the search is short and can miss the lowest arrangement, and the barriers have no image lowering or band bending", "the k-mesh is shifted to leave out the zone's centre, so states at a band's very edge aren't sampled; a negative barrier means that the Fermi level lies in the band, and its size is rough", "VASP supplied the band edges' small steps from the k-mesh to the true extrema, and the spin–orbit shift", "the search could add or remove outer atoms, so the element that meets the contact needn't be the one that usually ends this face"], "electron_barrier_eV": 0.87, "hole_barrier_eV": 2.04, "hse06_band_gap_eV": 2.91, "interface_energy_J_per_m2": 1.32, "interface_energy_with_no_reservoir_J_per_m2": 1.88, "values_are": "means over the cells", "cells_without_a_result": 0, "barrier_standard_error_eV": 0.14, "barrier_standard_error_is": "from the 0.27 eV by which such a contact's cells usually scatter", "chemical_potentials_against_the_elements_eV": {"Si": -0.36, "C": -0.36, "Ni": -0.25, "Zn": -0.25}, "cells": [{"contact_face": "(001)", "contact_strains_percent": [0.1, -0.9], "area_angstrom2": 57.4, "formula": "C56Ni36Si63Zn32", "electron_barrier_eV": 0.85, "hole_barrier_eV": 2.06, "interface_energy_J_per_m2": 1.33, "rough_electron_barrier_at_the_opposite_face_eV": 0.81, "k_mesh": [6, 4, 1], "largest_force_eV_per_angstrom": 0.046, "relaxation_settled": true, "thickest_mixed_layer_angstrom": 0.0, "contact_atoms": 68, "contact_atoms_over_3.6_angstrom_from_the_semiconductors": 41, "structure_from_the_learned_potential": {"lattice_angstrom": [[4.615, 2.664, 0.0], [-7.692, 7.993, 0.0], [2.251, 0.4, 35.731]], "species": ["Ni", "Ni", "Ni", "Ni", "Ni", "Ni", "Ni", "Ni", "Zn", "Zn", "Zn", "Zn", "Zn", "Zn", "Zn", "Zn", "Ni", "Ni", "Ni", "Ni", "Si", "Si", "Si", "Si", "Si", "Si", "Si", "C", "C", "C", "C", "C", "C", "C", "Si", "Si", "Si", "Si", "Si", "Si", "Si", "C", "C", "C", "C", "C", "C", "C", "Si", "Si", "Si", "Si", "Si", "Si", "Si", "C", "C", "C", "C", "C", "C", "C", "Si", "Si", "Si", "Si", "Si", "Si", "Si", "C", "C", "C", "C", "C", "C", "C", "Si", "Si", "Si", "Si", "Si", "Si", "Si", "C", "C", "C", "C", "C", "C", "C", "Si", "Si", "Si", "Si", "Si", "Si", "Si", "C", "C", "C", "C", "C", "C", "C", "Si", "Si", "Si", "Si", "Si", "Si", "Si", "C", "C", "C", "C", "C", "C", "C", "Si", "Si", "Si", "Si", "Si", "Si", "Si", "C", "C", "C", "C", "C", "C", "C", "Si", "Si", "Si", "Si", "Si", "Si", "Si", "Ni", "Ni", "Ni", "Ni", "Ni", "Ni", "Ni", "Ni", "Zn", "Zn", "Zn", "Zn", "Zn", "Zn", "Zn", "Zn", "Ni", "Ni", "Ni", "Ni", "Ni", "Ni", "Ni", "Ni", "Zn", "Zn", "Zn", "Zn", "Zn", "Zn", "Zn", "Zn", "Ni", "Ni", "Ni", "Ni", "Ni", "Ni", "Ni", "Ni", "Zn", "Zn", "Zn", "Zn", "Zn", "Zn", "Zn", "Zn"], "cartesian_positions_angstrom": [[-4.109, 5.504, -15.045], [-0.368, 4.352, -15.046], [-1.784, 6.807, -15.013], [-2.689, 3.049, -15.013], [-5.4, 7.746, -14.882], [-3.089, 9.075, -14.87], [0.929, 2.113, -14.882], [3.237, 3.447, -14.87], [0.057, 6.269, -13.578], [-2.238, 4.913, -13.575], [-3.568, 7.163, -13.304], [1.34, 3.991, -13.306], [-4.961, 9.573, -13.292], [-1.212, 8.552, -13.286], [-0.894, 2.673, -13.285], [-7.202, 8.28, -13.263], [-2.947, 3.421, -11.824], [-1.586, 6.404, -11.826], [3.167, 3.51, -11.813], [-3.07, 8.987, -11.813], [-1.517, 4.457, -10.408], [0.022, 7.121, -10.405], [0.001, 1.773, -10.404], [-6.158, 7.112, -10.404], [1.538, 4.394, -10.367], [-3.119, 7.133, -10.368], [3.044, 1.76, -10.345], [-4.626, 6.224, -9.793], [-0.004, 3.545, -9.793], [1.521, 0.882, -9.773], [-3.068, 3.551, -9.757], [-1.539, 6.23, -9.756], [3.078, 3.545, -9.712], [-3.086, 8.892, -9.712], [-0.001, 3.551, -7.876], [-4.617, 6.219, -7.876], [-3.07, 3.551, -7.872], [-1.538, 6.225, -7.872], [-6.159, 8.88, -7.864], [3.083, 3.553, -7.842], [-3.074, 8.889, -7.842], [0.001, 5.33, -7.266], [-3.076, 5.33, -7.267], [1.535, 2.664, -7.254], [-4.618, 7.993, -7.254], [-1.534, 7.996, -7.251], [-1.536, 2.668, -7.251], [-7.689, 7.996, -7.235], [-4.615, 7.992, -5.348], [-3.076, 5.33, -5.355], [-1.535, 7.994, -5.347], [-1.537, 2.667, -5.347], [0.002, 5.33, -5.355], [0.003, 0.002, -5.339], [1.537, 2.665, -5.348], [1.541, 0.89, -4.721], [-4.613, 6.217, -4.725], [-3.076, 8.881, -4.723], [-3.077, 3.554, -4.728], [-1.537, 6.216, -4.728], [3.076, 3.554, -4.723], [0.001, 3.555, -4.725], [1.538, 0.888, -2.831], [-4.615, 6.217, -2.831], [-3.077, 8.882, -2.831], [-3.077, 3.553, -2.831], [-1.538, 6.217, -2.831], [3.077, 3.553, -2.831], [0.0, 3.553, -2.831], [0.0, 1.776, -2.204], [-6.153, 7.105, -2.204], [-4.615, 9.77, -2.204], [0.0, 7.105, -2.204], [-3.077, 7.105, -2.204], [1.538, 4.441, -2.204], [-1.538, 4.441, -2.204], [0.0, 1.776, -0.317], [-6.153, 7.105, -0.317], [-4.615, 9.77, -0.317], [0.0, 7.105, -0.317], [-3.077, 7.105, -0.317], [1.538, 4.441, -0.317], [-1.538, 4.441, -0.317], [-4.615, 7.993, 0.307], [-3.077, 5.329, 0.307], [-1.538, 7.993, 0.307], [-1.538, 2.664, 0.307], [0.0, 5.329, 0.307], [0.0, 0.0, 0.307], [1.538, 2.664, 0.307], [-4.615, 7.993, 2.2], [-3.077, 5.329, 2.2], [-1.538, 7.993, 2.2], [-1.538, 2.664, 2.2], [0.0, 5.329, 2.2], [0.0, 0.0, 2.2], [1.538, 2.664, 2.2], [0.0, 1.776, 2.831], [-6.153, 7.105, 2.831], [-4.615, 9.77, 2.831], [0.0, 7.105, 2.831], [-3.077, 7.105, 2.831], [1.538, 4.441, 2.831], [-1.538, 4.441, 2.831], [-0.006, 1.78, 4.704], [-6.158, 7.109, 4.705], [-4.612, 9.762, 4.705], [0.006, 7.103, 4.732], [-3.075, 7.096, 4.704], [1.542, 4.444, 4.732], [-1.544, 4.435, 4.716], [1.528, 0.9, 5.327], [-4.621, 6.23, 5.346], [-3.07, 8.863, 5.327], [-3.066, 3.556, 5.416], [-1.539, 6.205, 5.34], [3.087, 3.538, 5.347], [-0.009, 3.555, 5.339], [-3.063, 8.84, 7.199], [-1.542, 6.202, 7.213], [-0.012, 3.553, 7.213], [1.511, 0.916, 7.198], [-4.643, 6.259, 7.227], [3.101, 3.503, 7.228], [-3.06, 3.558, 7.348], [1.514, 2.708, 7.842], [-1.51, 7.946, 7.842], [-4.655, 8.077, 7.838], [-3.022, 10.577, 7.839], [-0.014, 5.318, 7.88], [-3.112, 5.41, 7.906], [-1.481, 2.589, 7.906], [-4.888, 8.521, 9.7], [-2.753, 10.151, 9.701], [1.372, 2.99, 9.721], [-1.338, 7.683, 9.721], [-3.386, 5.925, 9.749], [-1.174, 2.09, 9.752], [-0.017, 5.317, 9.772], [-5.434, 6.784, 10.947], [3.159, 2.553, 10.947], [0.836, 1.233, 10.953], [-3.128, 8.093, 10.954], [-4.151, 4.423, 11.117], [1.756, 4.847, 11.12], [-0.452, 3.576, 11.156], [-1.742, 5.81, 11.156], [-2.682, 9.999, 12.69], [-4.986, 8.66, 12.691], [-0.952, 1.662, 12.746], [-3.65, 6.333, 12.748], [-2.305, 3.996, 12.783], [1.374, 2.978, 12.777], [-1.346, 7.69, 12.777], [0.016, 5.336, 12.874], [0.882, 1.149, 14.323], [-3.174, 8.175, 14.321], [3.199, 2.486, 14.323], [-5.474, 6.849, 14.325], [-0.464, 3.468, 14.362], [-1.838, 5.849, 14.364], [1.862, 4.811, 14.37], [-4.129, 4.529, 14.37], [0.011, 5.33, 15.954], [-1.351, 7.687, 15.963], [-2.682, 9.99, 15.933], [-0.934, 1.64, 15.97], [-2.294, 3.999, 15.963], [-3.654, 6.359, 15.97], [-4.984, 8.666, 15.932], [1.374, 2.975, 15.962], [-4.129, 4.506, 17.551], [-5.491, 6.87, 17.552], [0.904, 1.125, 17.552], [-0.46, 3.488, 17.552], [-1.82, 5.842, 17.566], [-3.182, 8.199, 17.573], [3.208, 2.459, 17.572], [1.845, 4.816, 17.565], [0.013, 5.331, 19.152], [-1.35, 7.717, 19.14], [-2.671, 9.998, 19.241], [-0.909, 1.625, 19.139], [-2.294, 3.997, 19.151], [-3.679, 6.37, 19.139], [-4.992, 8.657, 19.242], [1.376, 2.943, 19.14]]}, "structure_relaxed_in_r2scan": {"lattice_angstrom": [[4.615, 2.664, 0.0], [-7.692, 7.993, 0.0], [2.253, 0.407, 35.79]], "species": ["Ni", "Ni", "Ni", "Ni", "Ni", "Ni", "Ni", "Ni", "Zn", "Zn", "Zn", "Zn", "Zn", "Zn", "Zn", "Zn", "Ni", "Ni", "Ni", "Ni", "Si", "Si", "Si", "Si", "Si", "Si", "Si", "C", "C", "C", "C", "C", "C", "C", "Si", "Si", "Si", "Si", "Si", "Si", "Si", "C", "C", "C", "C", "C", "C", "C", "Si", "Si", "Si", "Si", "Si", "Si", "Si", "C", "C", "C", "C", "C", "C", "C", "Si", "Si", "Si", "Si", "Si", "Si", "Si", "C", "C", "C", "C", "C", "C", "C", "Si", "Si", "Si", "Si", "Si", "Si", "Si", "C", "C", "C", "C", "C", "C", "C", "Si", "Si", "Si", "Si", "Si", "Si", "Si", "C", "C", "C", "C", "C", "C", "C", "Si", "Si", "Si", "Si", "Si", "Si", "Si", "C", "C", "C", "C", "C", "C", "C", "Si", "Si", "Si", "Si", "Si", "Si", "Si", "C", "C", "C", "C", "C", "C", "C", "Si", "Si", "Si", "Si", "Si", "Si", "Si", "Ni", "Ni", "Ni", "Ni", "Ni", "Ni", "Ni", "Ni", "Zn", "Zn", "Zn", "Zn", "Zn", "Zn", "Zn", "Zn", "Ni", "Ni", "Ni", "Ni", "Ni", "Ni", "Ni", "Ni", "Zn", "Zn", "Zn", "Zn", "Zn", "Zn", "Zn", "Zn", "Ni", "Ni", "Ni", "Ni", "Ni", "Ni", "Ni", "Ni", "Zn", "Zn", "Zn", "Zn", "Zn", "Zn", "Zn", "Zn"], "cartesian_positions_angstrom": [[-4.111, 5.51, -15.045], [-0.366, 4.342, -15.043], [-1.791, 6.81, -15.031], [-2.686, 3.042, -15.029], [-5.403, 7.754, -14.877], [-3.1, 9.087, -14.889], [0.934, 2.104, -14.876], [3.242, 3.432, -14.888], [0.055, 6.274, -13.571], [-2.233, 4.907, -13.57], [-3.553, 7.168, -13.3], [1.356, 4.003, -13.302], [-4.95, 9.578, -13.273], [-1.226, 8.548, -13.284], [-0.899, 2.66, -13.277], [-7.21, 8.272, -13.242], [-2.948, 3.432, -11.814], [-1.579, 6.39, -11.815], [3.17, 3.518, -11.8], [-3.062, 8.981, -11.8], [-1.514, 4.455, -10.406], [0.024, 7.121, -10.408], [0.006, 1.777, -10.403], [-6.151, 7.113, -10.404], [1.536, 4.397, -10.372], [-3.117, 7.127, -10.372], [3.046, 1.76, -10.353], [-4.622, 6.222, -9.781], [-0.0, 3.546, -9.78], [1.526, 0.883, -9.765], [-3.068, 3.55, -9.748], [-1.538, 6.228, -9.748], [3.078, 3.544, -9.713], [-3.084, 8.889, -9.713], [-0.001, 3.553, -7.877], [-4.617, 6.218, -7.877], [-3.071, 3.551, -7.875], [-1.538, 6.224, -7.875], [-6.157, 8.88, -7.867], [3.08, 3.551, -7.852], [-3.076, 8.887, -7.852], [0.0, 5.331, -7.255], [-3.076, 5.33, -7.256], [1.536, 2.665, -7.245], [-4.616, 7.993, -7.245], [-1.537, 7.995, -7.246], [-1.536, 2.666, -7.246], [-7.691, 7.995, -7.234], [-4.617, 7.992, -5.35], [-3.076, 5.329, -5.355], [-1.537, 7.994, -5.35], [-1.538, 2.666, -5.35], [-0.0, 5.33, -5.355], [0.001, 0.001, -5.344], [1.536, 2.664, -5.349], [1.539, 0.889, -4.717], [-4.614, 6.216, -4.72], [-3.077, 8.881, -4.719], [-3.077, 3.553, -4.722], [-1.539, 6.217, -4.722], [3.076, 3.553, -4.719], [-0.0, 3.554, -4.72], [1.538, 0.888, -2.831], [-4.615, 6.217, -2.831], [-3.077, 8.882, -2.831], [-3.077, 3.553, -2.831], [-1.538, 6.217, -2.831], [3.077, 3.553, -2.831], [0.0, 3.553, -2.831], [0.0, 1.776, -2.204], [-6.153, 7.105, -2.204], [-4.615, 9.77, -2.204], [0.0, 7.105, -2.204], [-3.077, 7.105, -2.204], [1.538, 4.441, -2.204], [-1.538, 4.441, -2.204], [0.0, 1.776, -0.317], [-6.153, 7.105, -0.317], [-4.615, 9.77, -0.317], [0.0, 7.105, -0.317], [-3.077, 7.105, -0.317], [1.538, 4.441, -0.317], [-1.538, 4.441, -0.317], [-4.615, 7.993, 0.307], [-3.077, 5.329, 0.307], [-1.538, 7.993, 0.307], [-1.538, 2.664, 0.307], [0.0, 5.329, 0.307], [0.0, 0.0, 0.307], [1.538, 2.664, 0.307], [-4.615, 7.993, 2.2], [-3.077, 5.329, 2.2], [-1.538, 7.993, 2.2], [-1.538, 2.664, 2.2], [0.0, 5.329, 2.2], [0.0, 0.0, 2.2], [1.538, 2.664, 2.2], [0.0, 1.776, 2.831], [-6.153, 7.105, 2.831], [-4.615, 9.77, 2.831], [0.0, 7.105, 2.831], [-3.077, 7.105, 2.831], [1.538, 4.441, 2.831], [-1.538, 4.441, 2.831], [-0.006, 1.779, 4.707], [-6.16, 7.109, 4.709], [-4.615, 9.761, 4.71], [0.004, 7.104, 4.737], [-3.077, 7.098, 4.707], [1.54, 4.444, 4.738], [-1.544, 4.436, 4.719], [1.525, 0.9, 5.323], [-4.623, 6.233, 5.343], [-3.072, 8.862, 5.323], [-3.066, 3.557, 5.411], [-1.541, 6.205, 5.334], [3.087, 3.536, 5.344], [-0.011, 3.555, 5.334], [-3.066, 8.845, 7.2], [-1.545, 6.206, 7.213], [-0.012, 3.551, 7.213], [1.512, 0.914, 7.2], [-4.646, 6.262, 7.228], [3.1, 3.502, 7.229], [-3.07, 3.556, 7.351], [1.512, 2.709, 7.832], [-1.511, 7.948, 7.831], [-4.657, 8.084, 7.841], [-3.018, 10.575, 7.842], [-0.024, 5.314, 7.874], [-3.115, 5.413, 7.904], [-1.485, 2.588, 7.904], [-4.879, 8.527, 9.711], [-2.754, 10.155, 9.711], [1.37, 2.99, 9.707], [-1.335, 7.685, 9.705], [-3.376, 5.914, 9.75], [-1.182, 2.11, 9.751], [-0.019, 5.317, 9.757], [-5.393, 6.761, 10.93], [3.156, 2.607, 10.931], [0.838, 1.248, 10.941], [-3.11, 8.087, 10.941], [-4.142, 4.407, 11.115], [1.744, 4.864, 11.114], [-0.443, 3.592, 11.147], [-1.723, 5.814, 11.145], [-2.679, 10.003, 12.7], [-4.972, 8.665, 12.701], [-0.944, 1.669, 12.772], [-3.64, 6.337, 12.772], [-2.295, 4.003, 12.808], [1.382, 2.982, 12.801], [-1.339, 7.694, 12.801], [0.019, 5.338, 12.914], [0.897, 1.146, 14.362], [-3.17, 8.186, 14.361], [3.207, 2.486, 14.362], [-5.475, 6.86, 14.365], [-0.456, 3.471, 14.405], [-1.837, 5.857, 14.409], [1.869, 4.816, 14.414], [-4.124, 4.534, 14.412], [0.015, 5.335, 16.007], [-1.344, 7.686, 16.012], [-2.682, 9.991, 15.984], [-0.93, 1.644, 16.014], [-2.289, 4.003, 16.012], [-3.65, 6.362, 16.015], [-4.975, 8.674, 15.981], [1.378, 2.983, 16.008], [-4.122, 4.515, 17.609], [-5.486, 6.875, 17.595], [0.906, 1.133, 17.595], [-0.457, 3.49, 17.608], [-1.815, 5.841, 17.624], [-3.175, 8.195, 17.623], [3.205, 2.473, 17.622], [1.847, 4.826, 17.622], [0.016, 5.334, 19.205], [-1.348, 7.721, 19.184], [-2.674, 9.998, 19.276], [-0.907, 1.627, 19.188], [-2.29, 4.0, 19.21], [-3.676, 6.377, 19.192], [-4.983, 8.666, 19.282], [1.381, 2.948, 19.189]]}}, {"contact_face": "(001)", "contact_strains_percent": [-0.9, -4.7], "area_angstrom2": 41.0, "formula": "C40Ni30Si45Zn24", "electron_barrier_eV": 0.81, "hole_barrier_eV": 2.1, "interface_energy_J_per_m2": 1.3, "rough_electron_barrier_at_the_opposite_face_eV": 1.25, "k_mesh": [6, 4, 1], "largest_force_eV_per_angstrom": 0.107, "relaxation_settled": true, "thickest_mixed_layer_angstrom": 0.0, "contact_atoms": 54, "contact_atoms_over_3.6_angstrom_from_the_semiconductors": 34, "structure_from_the_learned_potential": {"lattice_angstrom": [[4.615, 2.664, 0.0], [-6.153, 5.329, 0.0], [0.998, -2.996, 36.755]], "species": ["Zn", "Zn", "Zn", "Zn", "Zn", "Zn", "Ni", "Ni", "Ni", "Ni", "Ni", "Ni", "Si", "Si", "Si", "Si", "Si", "C", "C", "C", "C", "C", "Si", "Si", "Si", "Si", "Si", "C", "C", "C", "C", "C", "Si", "Si", "Si", "Si", "Si", "C", "C", "C", "C", "C", "Si", "Si", "Si", "Si", "Si", "C", "C", "C", "C", "C", "Si", "Si", "Si", "Si", "Si", "C", "C", "C", "C", "C", "Si", "Si", "Si", "Si", "Si", "C", "C", "C", "C", "C", "Si", "Si", "Si", "Si", "Si", "C", "C", "C", "C", "C", "Si", "Si", "Si", "Si", "Si", "C", "C", "C", "C", "C", "Si", "Si", "Si", "Si", "Si", "Ni", "Ni", "Ni", "Ni", "Ni", "Ni", "Zn", "Zn", "Zn", "Zn", "Zn", "Zn", "Ni", "Ni", "Ni", "Ni", "Ni", "Ni", "Zn", "Zn", "Zn", "Zn", "Zn", "Zn", "Ni", "Ni", "Ni", "Ni", "Ni", "Ni", "Zn", "Zn", "Zn", "Zn", "Zn", "Zn", "Ni", "Ni", "Ni", "Ni", "Ni", "Ni"], "cartesian_positions_angstrom": [[-3.002, 6.565, -13.939], [-0.442, 2.129, -13.939], [-1.705, 4.357, -13.923], [1.798, 3.424, -13.904], [-5.378, 5.193, -13.904], [0.472, 5.614, -13.864], [-3.543, 4.745, -12.365], [-2.288, 2.571, -12.364], [1.393, 1.596, -12.254], [3.606, 3.09, -12.253], [0.013, 3.764, -12.042], [-1.358, 6.136, -12.04], [-1.59, 4.414, -10.438], [-3.093, 7.094, -10.424], [-0.02, 1.773, -10.423], [1.552, 4.448, -10.379], [-4.603, 4.452, -10.378], [-0.02, 3.553, -9.79], [-1.55, 6.205, -9.79], [3.073, 3.541, -9.752], [1.523, 0.894, -9.753], [-3.092, 3.546, -9.717], [-0.004, 3.557, -7.885], [-1.538, 6.213, -7.885], [3.082, 3.548, -7.862], [1.537, 0.897, -7.862], [-3.076, 3.554, -7.842], [1.534, 2.672, -7.251], [-1.534, 7.987, -7.254], [-0.006, 5.327, -7.254], [-1.532, 2.664, -7.249], [-3.075, 5.337, -7.247], [-3.075, 5.333, -5.348], [-1.534, 2.664, -5.35], [-0.002, 5.329, -5.352], [0.002, -0.002, -5.353], [1.537, 2.669, -5.35], [1.538, 0.89, -4.722], [-3.076, 3.553, -4.724], [-1.536, 6.217, -4.718], [3.079, 3.552, -4.722], [-0.0, 3.555, -4.719], [1.538, 0.888, -2.831], [-3.077, 3.553, -2.831], [-1.538, 6.217, -2.831], [3.077, 3.553, -2.831], [0.0, 3.553, -2.831], [0.0, 1.776, -2.204], [-4.615, 4.441, -2.204], [-3.077, 7.105, -2.204], [1.538, 4.441, -2.204], [-1.538, 4.441, -2.204], [0.0, 1.776, -0.317], [-4.615, 4.441, -0.317], [-3.077, 7.105, -0.317], [1.538, 4.441, -0.317], [-1.538, 4.441, -0.317], [-3.077, 5.329, 0.307], [-1.538, 2.664, 0.307], [0.0, 5.329, 0.307], [0.0, 0.0, 0.307], [1.538, 2.664, 0.307], [-3.077, 5.329, 2.2], [-1.538, 2.664, 2.2], [0.0, 5.329, 2.2], [0.0, 0.0, 2.2], [1.538, 2.664, 2.2], [0.0, 1.776, 2.831], [-4.615, 4.441, 2.831], [-3.077, 7.105, 2.831], [1.538, 4.441, 2.831], [-1.538, 4.441, 2.831], [-0.007, 1.771, 4.71], [-4.617, 4.441, 4.703], [-3.076, 7.11, 4.724], [1.544, 4.436, 4.724], [-1.538, 4.436, 4.703], [1.53, 0.889, 5.332], [-3.081, 3.56, 5.338], [-1.532, 6.207, 5.338], [3.086, 3.556, 5.406], [-0.002, 3.542, 5.332], [-0.004, 3.534, 7.201], [1.523, 0.889, 7.201], [-3.097, 3.574, 7.212], [-1.527, 6.185, 7.212], [3.091, 3.557, 7.329], [0.029, 5.278, 7.838], [-3.103, 5.375, 7.838], [1.525, 2.654, 7.861], [-1.568, 2.732, 7.894], [-1.491, 7.929, 7.894], [0.222, 4.98, 9.708], [-3.266, 5.693, 9.708], [-1.824, 3.217, 9.74], [-1.2, 7.461, 9.743], [1.52, 2.652, 9.751], [-3.839, 4.006, 10.995], [-1.527, 5.323, 10.996], [2.019, 4.4, 11.118], [3.282, 2.209, 11.122], [1.066, 0.934, 11.157], [-0.194, 3.116, 11.157], [-0.769, 1.33, 12.837], [-1.018, 7.1, 12.84], [-2.05, 3.559, 12.84], [0.254, 4.911, 12.867], [-3.311, 5.754, 12.868], [1.551, 2.67, 12.92], [-3.838, 3.997, 14.514], [1.029, 0.876, 14.501], [-0.261, 3.111, 14.501], [-1.53, 5.329, 14.514], [3.355, 2.218, 14.508], [2.064, 4.454, 14.508], [0.265, 4.884, 16.179], [-1.015, 7.106, 16.183], [-0.758, 1.334, 16.173], [-2.042, 3.556, 16.184], [-3.326, 5.775, 16.179], [1.545, 2.664, 16.166], [-3.836, 3.996, 17.846], [1.035, 0.889, 17.847], [-0.245, 3.106, 17.847], [-1.528, 5.328, 17.846], [3.342, 2.22, 17.838], [2.061, 4.439, 17.838], [0.271, 4.888, 19.51], [-1.021, 7.107, 19.514], [-0.768, 1.327, 19.513], [-2.042, 3.547, 19.514], [-3.318, 5.775, 19.51], [1.557, 2.669, 19.505], [-3.826, 3.982, 21.17], [1.045, 0.892, 21.146], [-0.236, 3.111, 21.145], [-1.533, 5.34, 21.17], [3.327, 2.224, 21.207], [2.058, 4.422, 21.208]]}, "structure_relaxed_in_r2scan": {"lattice_angstrom": [[4.615, 2.664, 0.0], [-6.153, 5.329, 0.0], [1.02, -2.99, 36.801]], "species": ["Zn", "Zn", "Zn", "Zn", "Zn", "Zn", "Ni", "Ni", "Ni", "Ni", "Ni", "Ni", "Si", "Si", "Si", "Si", "Si", "C", "C", "C", "C", "C", "Si", "Si", "Si", "Si", "Si", "C", "C", "C", "C", "C", "Si", "Si", "Si", "Si", "Si", "C", "C", "C", "C", "C", "Si", "Si", "Si", "Si", "Si", "C", "C", "C", "C", "C", "Si", "Si", "Si", "Si", "Si", "C", "C", "C", "C", "C", "Si", "Si", "Si", "Si", "Si", "C", "C", "C", "C", "C", "Si", "Si", "Si", "Si", "Si", "C", "C", "C", "C", "C", "Si", "Si", "Si", "Si", "Si", "C", "C", "C", "C", "C", "Si", "Si", "Si", "Si", "Si", "Ni", "Ni", "Ni", "Ni", "Ni", "Ni", "Zn", "Zn", "Zn", "Zn", "Zn", "Zn", "Ni", "Ni", "Ni", "Ni", "Ni", "Ni", "Zn", "Zn", "Zn", "Zn", "Zn", "Zn", "Ni", "Ni", "Ni", "Ni", "Ni", "Ni", "Zn", "Zn", "Zn", "Zn", "Zn", "Zn", "Ni", "Ni", "Ni", "Ni", "Ni", "Ni"], "cartesian_positions_angstrom": [[-3.022, 6.568, -13.95], [-0.459, 2.119, -13.95], [-1.715, 4.358, -13.942], [1.775, 3.42, -13.914], [-5.402, 5.184, -13.914], [0.45, 5.609, -13.875], [-3.555, 4.743, -12.381], [-2.304, 2.579, -12.376], [1.359, 1.587, -12.259], [3.572, 3.08, -12.246], [0.004, 3.772, -12.043], [-1.361, 6.13, -12.038], [-1.599, 4.406, -10.449], [-3.098, 7.099, -10.43], [-0.011, 1.76, -10.426], [1.565, 4.463, -10.393], [-4.581, 4.451, -10.392], [-0.011, 3.548, -9.795], [-1.547, 6.209, -9.794], [3.07, 3.546, -9.74], [1.531, 0.884, -9.736], [-3.088, 3.545, -9.692], [0.001, 3.558, -7.895], [-1.533, 6.214, -7.895], [3.086, 3.55, -7.864], [1.542, 0.896, -7.862], [-3.07, 3.555, -7.84], [1.538, 2.673, -7.245], [-1.531, 7.987, -7.245], [-0.002, 5.327, -7.246], [-1.525, 2.665, -7.238], [-3.068, 5.338, -7.237], [-3.072, 5.334, -5.35], [-1.531, 2.665, -5.35], [-0.002, 5.327, -5.354], [0.003, -0.004, -5.353], [1.538, 2.668, -5.354], [1.539, 0.89, -4.717], [-3.075, 3.553, -4.719], [-1.535, 6.217, -4.712], [3.079, 3.552, -4.717], [0.002, 3.554, -4.712], [1.538, 0.888, -2.831], [-3.077, 3.553, -2.831], [-1.538, 6.217, -2.831], [3.077, 3.553, -2.831], [0.0, 3.553, -2.831], [0.0, 1.776, -2.204], [-4.615, 4.441, -2.204], [-3.077, 7.105, -2.204], [1.538, 4.441, -2.204], [-1.538, 4.441, -2.204], [0.0, 1.776, -0.317], [-4.615, 4.441, -0.317], [-3.077, 7.105, -0.317], [1.538, 4.441, -0.317], [-1.538, 4.441, -0.317], [-3.077, 5.329, 0.307], [-1.538, 2.664, 0.307], [0.0, 5.329, 0.307], [0.0, 0.0, 0.307], [1.538, 2.664, 0.307], [-3.077, 5.329, 2.2], [-1.538, 2.664, 2.2], [0.0, 5.329, 2.2], [0.0, 0.0, 2.2], [1.538, 2.664, 2.2], [0.0, 1.776, 2.831], [-4.615, 4.441, 2.831], [-3.077, 7.105, 2.831], [1.538, 4.441, 2.831], [-1.538, 4.441, 2.831], [-0.008, 1.771, 4.712], [-4.62, 4.442, 4.706], [-3.077, 7.11, 4.729], [1.542, 4.438, 4.729], [-1.539, 4.436, 4.706], [1.526, 0.889, 5.323], [-3.084, 3.562, 5.33], [-1.534, 6.205, 5.33], [3.085, 3.557, 5.398], [-0.005, 3.54, 5.323], [-0.007, 3.538, 7.198], [1.523, 0.887, 7.198], [-3.098, 3.574, 7.208], [-1.529, 6.186, 7.209], [3.082, 3.554, 7.331], [0.029, 5.278, 7.822], [-3.104, 5.377, 7.821], [1.516, 2.649, 7.848], [-1.571, 2.734, 7.887], [-1.493, 7.928, 7.888], [0.225, 4.972, 9.689], [-3.268, 5.699, 9.688], [-1.823, 3.21, 9.736], [-1.205, 7.468, 9.736], [1.517, 2.65, 9.729], [-3.821, 3.999, 10.967], [-1.522, 5.344, 10.97], [2.024, 4.385, 11.11], [3.272, 2.223, 11.11], [1.08, 0.94, 11.141], [-0.18, 3.119, 11.139], [-0.759, 1.334, 12.855], [-1.01, 7.105, 12.85], [-2.043, 3.558, 12.85], [0.258, 4.914, 12.877], [-3.303, 5.754, 12.876], [1.551, 2.669, 12.948], [-3.832, 3.999, 14.552], [1.035, 0.873, 14.54], [-0.263, 3.118, 14.54], [-1.527, 5.332, 14.551], [3.364, 2.218, 14.537], [2.069, 4.461, 14.537], [0.272, 4.884, 16.222], [-1.011, 7.105, 16.227], [-0.757, 1.334, 16.21], [-2.041, 3.557, 16.227], [-3.323, 5.779, 16.221], [1.55, 2.667, 16.2], [-3.832, 4.002, 17.881], [1.035, 0.896, 17.88], [-0.243, 3.105, 17.882], [-1.526, 5.329, 17.881], [3.343, 2.223, 17.876], [2.066, 4.439, 17.876], [0.274, 4.89, 19.536], [-1.019, 7.11, 19.539], [-0.766, 1.328, 19.542], [-2.041, 3.546, 19.541], [-3.316, 5.777, 19.538], [1.56, 2.671, 19.536], [-3.824, 3.989, 21.201], [1.048, 0.893, 21.173], [-0.237, 3.113, 21.172], [-1.531, 5.341, 21.197], [3.33, 2.225, 21.247], [2.059, 4.426, 21.248]]}}, {"contact_face": "(100)", "contact_strains_percent": [-0.9, -3.8], "area_angstrom2": 32.8, "formula": "C32Ni18Si36Zn16", "electron_barrier_eV": 0.97, "hole_barrier_eV": 1.94, "interface_energy_J_per_m2": 1.38, "rough_electron_barrier_at_the_opposite_face_eV": 0.64, "k_mesh": [6, 6, 1], "largest_force_eV_per_angstrom": 0.056, "relaxation_settled": true, "thickest_mixed_layer_angstrom": 0.0, "contact_atoms": 34, "contact_atoms_over_3.6_angstrom_from_the_semiconductors": 20, "structure_from_the_learned_potential": {"lattice_angstrom": [[6.153, 0.0, 0.0], [3.077, 5.329, 0.0], [-0.772, 0.515, 33.939]], "species": ["Ni", "Ni", "Ni", "Ni", "Zn", "Zn", "Zn", "Zn", "Ni", "Ni", "Si", "Si", "Si", "Si", "C", "C", "C", "C", "Si", "Si", "Si", "Si", "C", "C", "C", "C", "Si", "Si", "Si", "Si", "C", "C", "C", "C", "Si", "Si", "Si", "Si", "C", "C", "C", "C", "Si", "Si", "Si", "Si", "C", "C", "C", "C", "Si", "Si", "Si", "Si", "C", "C", "C", "C", "Si", "Si", "Si", "Si", "C", "C", "C", "C", "Si", "Si", "Si", "Si", "C", "C", "C", "C", "Si", "Si", "Si", "Si", "Ni", "Ni", "Ni", "Ni", "Zn", "Zn", "Zn", "Zn", "Ni", "Ni", "Ni", "Ni", "Zn", "Zn", "Zn", "Zn", "Ni", "Ni", "Ni", "Ni", "Zn", "Zn", "Zn", "Zn"], "cartesian_positions_angstrom": [[3.079, 0.794, -14.548], [6.156, 0.794, -14.548], [3.079, 3.444, -14.483], [6.156, 3.444, -14.483], [7.694, 4.86, -13.121], [4.617, 4.86, -13.121], [1.542, 2.055, -13.067], [4.619, 2.055, -13.067], [6.156, 3.491, -11.826], [3.079, 3.491, -11.826], [6.151, 1.768, -10.395], [3.074, 1.768, -10.395], [7.691, 4.468, -10.374], [4.614, 4.468, -10.374], [4.613, 0.898, -9.775], [1.536, 0.898, -9.776], [6.152, 3.558, -9.742], [3.075, 3.558, -9.742], [4.615, 0.892, -7.868], [1.538, 0.892, -7.868], [6.154, 3.551, -7.859], [3.077, 3.551, -7.859], [3.077, 0.002, -7.258], [0.0, 0.002, -7.258], [4.616, 2.665, -7.254], [1.539, 2.665, -7.253], [0.001, 0.002, -5.35], [1.54, 2.665, -5.347], [6.154, 5.331, -5.35], [4.616, 2.665, -5.347], [4.616, 0.888, -4.726], [6.154, 3.554, -4.726], [1.539, 0.888, -4.726], [3.078, 3.554, -4.726], [4.615, 0.888, -2.831], [6.153, 3.553, -2.831], [1.538, 0.888, -2.831], [3.077, 3.553, -2.831], [3.077, 1.776, -2.204], [4.615, 4.441, -2.204], [6.153, 1.776, -2.204], [7.692, 4.441, -2.204], [3.077, 1.776, -0.317], [4.615, 4.441, -0.317], [6.153, 1.776, -0.317], [7.692, 4.441, -0.317], [0.0, 0.0, 0.307], [1.538, 2.664, 0.307], [6.153, 5.329, 0.307], [4.615, 2.664, 0.307], [0.0, 0.0, 2.2], [1.538, 2.664, 2.2], [6.153, 5.329, 2.2], [4.615, 2.664, 2.2], [3.077, 1.776, 2.831], [4.615, 4.441, 2.831], [6.153, 1.776, 2.831], [7.692, 4.441, 2.831], [3.093, 1.774, 4.716], [4.598, 4.439, 4.716], [6.17, 1.774, 4.716], [7.675, 4.439, 4.716], [4.643, 0.885, 5.35], [6.125, 3.55, 5.349], [1.566, 0.885, 5.349], [3.048, 3.55, 5.349], [6.086, 3.549, 7.234], [1.605, 0.884, 7.235], [3.009, 3.548, 7.234], [4.682, 0.884, 7.236], [6.26, 5.313, 7.862], [7.584, 2.649, 7.862], [3.184, 5.313, 7.863], [4.508, 2.649, 7.863], [6.728, 5.298, 9.738], [7.116, 2.627, 9.738], [4.04, 2.633, 9.74], [3.652, 5.293, 9.74], [5.394, 1.312, 10.943], [8.44, 3.98, 10.942], [5.381, 3.973, 10.943], [2.32, 1.313, 10.944], [3.846, 5.305, 12.498], [3.845, 2.643, 12.5], [6.921, 5.307, 12.502], [6.922, 2.64, 12.502], [5.384, 1.307, 13.884], [5.382, 3.971, 13.886], [2.306, 3.972, 13.886], [2.307, 1.307, 13.885], [6.922, 5.302, 15.272], [3.846, 5.302, 15.272], [6.922, 2.641, 15.272], [3.846, 2.641, 15.272], [2.307, 1.304, 16.644], [5.384, 1.304, 16.644], [5.384, 3.97, 16.663], [2.307, 3.97, 16.663], [6.923, 5.294, 18.043], [3.846, 5.294, 18.043], [6.923, 2.643, 18.04], [3.846, 2.643, 18.04]]}, "structure_relaxed_in_r2scan": {"lattice_angstrom": [[6.153, 0.0, 0.0], [3.077, 5.329, 0.0], [-0.776, 0.524, 33.956]], "species": ["Ni", "Ni", "Ni", "Ni", "Zn", "Zn", "Zn", "Zn", "Ni", "Ni", "Si", "Si", "Si", "Si", "C", "C", "C", "C", "Si", "Si", "Si", "Si", "C", "C", "C", "C", "Si", "Si", "Si", "Si", "C", "C", "C", "C", "Si", "Si", "Si", "Si", "C", "C", "C", "C", "Si", "Si", "Si", "Si", "C", "C", "C", "C", "Si", "Si", "Si", "Si", "C", "C", "C", "C", "Si", "Si", "Si", "Si", "C", "C", "C", "C", "Si", "Si", "Si", "Si", "C", "C", "C", "C", "Si", "Si", "Si", "Si", "Ni", "Ni", "Ni", "Ni", "Zn", "Zn", "Zn", "Zn", "Ni", "Ni", "Ni", "Ni", "Zn", "Zn", "Zn", "Zn", "Ni", "Ni", "Ni", "Ni", "Zn", "Zn", "Zn", "Zn"], "cartesian_positions_angstrom": [[3.084, 0.78, -14.518], [6.161, 0.78, -14.518], [3.083, 3.429, -14.494], [6.16, 3.429, -14.494], [7.699, 4.823, -13.115], [4.622, 4.823, -13.115], [1.545, 2.052, -13.059], [4.621, 2.052, -13.059], [6.158, 3.47, -11.806], [3.082, 3.47, -11.806], [6.15, 1.763, -10.388], [3.074, 1.763, -10.388], [7.692, 4.471, -10.387], [4.615, 4.471, -10.387], [4.612, 0.892, -9.762], [1.536, 0.892, -9.762], [6.153, 3.559, -9.741], [3.076, 3.559, -9.741], [4.614, 0.889, -7.868], [1.537, 0.888, -7.868], [6.153, 3.553, -7.868], [3.076, 3.553, -7.868], [3.076, -0.0, -7.247], [-0.001, -0.0, -7.247], [4.614, 2.666, -7.25], [1.538, 2.666, -7.251], [-0.001, 0.002, -5.35], [1.538, 2.666, -5.352], [6.152, 5.331, -5.35], [4.614, 2.667, -5.351], [4.614, 0.89, -4.722], [6.153, 3.554, -4.721], [1.538, 0.89, -4.722], [3.076, 3.554, -4.721], [4.615, 0.888, -2.831], [6.153, 3.553, -2.831], [1.538, 0.888, -2.831], [3.077, 3.553, -2.831], [3.077, 1.776, -2.204], [4.615, 4.441, -2.204], [6.153, 1.776, -2.204], [7.692, 4.441, -2.204], [3.077, 1.776, -0.317], [4.615, 4.441, -0.317], [6.153, 1.776, -0.317], [7.692, 4.441, -0.317], [0.0, 0.0, 0.307], [1.538, 2.664, 0.307], [6.153, 5.329, 0.307], [4.615, 2.664, 0.307], [0.0, 0.0, 2.2], [1.538, 2.664, 2.2], [6.153, 5.329, 2.2], [4.615, 2.664, 2.2], [3.077, 1.776, 2.831], [4.615, 4.441, 2.831], [6.153, 1.776, 2.831], [7.692, 4.441, 2.831], [3.093, 1.779, 4.72], [4.599, 4.443, 4.72], [6.169, 1.779, 4.72], [7.676, 4.443, 4.72], [4.645, 0.89, 5.346], [6.123, 3.555, 5.346], [1.568, 0.89, 5.346], [3.047, 3.555, 5.346], [6.085, 3.553, 7.237], [1.607, 0.888, 7.237], [3.009, 3.553, 7.237], [4.684, 0.889, 7.238], [6.267, 5.316, 7.865], [7.579, 2.651, 7.865], [3.191, 5.315, 7.866], [4.502, 2.652, 7.866], [6.722, 5.296, 9.74], [7.123, 2.615, 9.74], [4.045, 2.629, 9.745], [3.648, 5.285, 9.745], [5.377, 1.289, 10.931], [8.45, 3.959, 10.932], [5.41, 3.947, 10.933], [2.306, 1.291, 10.934], [3.845, 5.289, 12.485], [3.848, 2.625, 12.486], [6.92, 5.293, 12.491], [6.926, 2.62, 12.491], [5.384, 1.294, 13.859], [5.384, 3.958, 13.859], [2.309, 3.958, 13.859], [2.308, 1.294, 13.859], [6.924, 5.284, 15.266], [3.848, 5.284, 15.265], [6.921, 2.635, 15.265], [3.844, 2.634, 15.265], [2.308, 1.295, 16.626], [5.384, 1.295, 16.625], [5.385, 3.961, 16.677], [2.308, 3.961, 16.677], [6.922, 5.302, 18.058], [3.845, 5.302, 18.058], [6.924, 2.619, 18.052], [3.848, 2.619, 18.052]]}}, {"contact_face": "(001)", "contact_strains_percent": [2.8, -5.5], "area_angstrom2": 49.2, "formula": "C48Ni35Si54Zn28", "electron_barrier_eV": 0.84, "hole_barrier_eV": 2.07, "interface_energy_J_per_m2": 1.28, "rough_electron_barrier_at_the_opposite_face_eV": 1.22, "k_mesh": [4, 4, 1], "largest_force_eV_per_angstrom": 0.113, "relaxation_settled": true, "thickest_mixed_layer_angstrom": 0.0, "contact_atoms": 63, "contact_atoms_over_3.6_angstrom_from_the_semiconductors": 39, "structure_from_the_learned_potential": {"lattice_angstrom": [[-3.077, 5.329, 0.0], [-6.153, -5.329, 0.0], [-1.731, 1.066, 36.564]], "species": ["Ni", "Ni", "Ni", "Ni", "Ni", "Ni", "Ni", "Zn", "Zn", "Zn", "Zn", "Zn", "Zn", "Zn", "Ni", "Ni", "Ni", "Ni", "Ni", "Ni", "Ni", "Si", "Si", "Si", "Si", "Si", "Si", "C", "C", "C", "C", "C", "C", "Si", "Si", "Si", "Si", "Si", "Si", "C", "C", "C", "C", "C", "C", "Si", "Si", "Si", "Si", "Si", "Si", "C", "C", "C", "C", "C", "C", "Si", "Si", "Si", "Si", "Si", "Si", "C", "C", "C", "C", "C", "C", "Si", "Si", "Si", "Si", "Si", "Si", "C", "C", "C", "C", "C", "C", "Si", "Si", "Si", "Si", "Si", "Si", "C", "C", "C", "C", "C", "C", "Si", "Si", "Si", "Si", "Si", "Si", "C", "C", "C", "C", "C", "C", "Si", "Si", "Si", "Si", "Si", "Si", "C", "C", "C", "C", "C", "C", "Si", "Si", "Si", "Si", "Si", "Si", "Ni", "Ni", "Ni", "Ni", "Ni", "Ni", "Ni", "Zn", "Zn", "Zn", "Zn", "Zn", "Zn", "Zn", "Ni", "Ni", "Ni", "Ni", "Ni", "Ni", "Ni", "Zn", "Zn", "Zn", "Zn", "Zn", "Zn", "Zn", "Ni", "Ni", "Ni", "Ni", "Ni", "Ni", "Ni", "Zn", "Zn", "Zn", "Zn", "Zn", "Zn", "Zn"], "cartesian_positions_angstrom": [[-3.032, -1.258, -15.544], [-1.702, 1.015, -15.537], [-6.492, -2.037, -15.536], [-4.352, -3.561, -15.522], [-5.148, 0.253, -15.512], [-3.846, 2.536, -15.47], [-8.727, -0.527, -15.473], [-5.678, 2.169, -13.929], [-6.136, -3.929, -13.882], [-6.905, -0.154, -13.901], [-1.334, -0.877, -13.874], [-4.747, -1.644, -13.837], [-2.018, 2.89, -13.818], [-3.381, 0.617, -13.802], [-8.715, -0.536, -12.374], [-3.869, 2.571, -12.362], [-4.378, -3.664, -12.286], [-5.2, 0.403, -12.237], [-3.038, -1.49, -12.033], [-6.375, -1.904, -12.017], [-1.598, 0.946, -12.0], [-1.471, -0.899, -10.444], [-6.113, -3.578, -10.429], [-6.134, 1.773, -10.415], [-4.633, -0.889, -10.4], [-3.097, 1.784, -10.38], [-7.71, -0.875, -10.375], [-3.057, -1.769, -9.804], [-1.523, 0.883, -9.794], [-6.155, -1.792, -9.777], [-4.613, 0.88, -9.74], [-7.672, 0.891, -9.734], [-3.064, 3.546, -9.714], [-3.07, -1.766, -7.893], [-1.534, 0.889, -7.888], [-6.157, -1.782, -7.877], [-4.621, 0.885, -7.855], [-7.687, 0.895, -7.853], [-3.078, 3.553, -7.841], [-3.071, 0.003, -7.262], [-4.609, -2.653, -7.26], [-4.624, 2.665, -7.248], [-1.536, 2.659, -7.251], [-6.156, -0.008, -7.246], [-0.002, 0.007, -7.246], [-6.153, -0.003, -5.349], [-4.618, 2.666, -5.35], [-4.612, -2.659, -5.355], [-3.073, 0.001, -5.356], [-1.536, 2.662, -5.351], [-0.001, 0.004, -5.349], [-7.69, 0.891, -4.723], [-3.076, -1.774, -4.72], [-6.153, -1.778, -4.72], [-4.614, 0.887, -4.724], [-3.076, 3.553, -4.724], [-1.539, 0.888, -4.719], [-7.692, 0.888, -2.831], [-3.077, -1.776, -2.831], [-6.153, -1.776, -2.831], [-4.615, 0.888, -2.831], [-3.077, 3.553, -2.831], [-1.538, 0.888, -2.831], [-6.153, -3.553, -2.204], [-4.615, -0.888, -2.204], [-7.692, -0.888, -2.204], [-6.153, 1.776, -2.204], [-1.538, -0.888, -2.204], [-3.077, 1.776, -2.204], [-6.153, -3.553, -0.317], [-4.615, -0.888, -0.317], [-7.692, -0.888, -0.317], [-6.153, 1.776, -0.317], [-1.538, -0.888, -0.317], [-3.077, 1.776, -0.317], [-6.153, 0.0, 0.307], [-4.615, 2.664, 0.307], [-4.615, -2.664, 0.307], [-3.077, 0.0, 0.307], [-1.538, 2.664, 0.307], [0.0, 0.0, 0.307], [-6.153, 0.0, 2.2], [-4.615, 2.664, 2.2], [-4.615, -2.664, 2.2], [-3.077, 0.0, 2.2], [-1.538, 2.664, 2.2], [0.0, 0.0, 2.2], [-6.153, -3.553, 2.831], [-4.615, -0.888, 2.831], [-7.692, -0.888, 2.831], [-6.153, 1.776, 2.831], [-1.538, -0.888, 2.831], [-3.077, 1.776, 2.831], [-6.151, -3.557, 4.702], [-4.616, -0.899, 4.707], [-7.701, -0.89, 4.724], [-6.147, 1.775, 4.708], [-1.533, -0.885, 4.712], [-3.08, 1.781, 4.728], [-7.685, 0.898, 5.343], [-3.066, -1.775, 5.331], [-6.161, -1.791, 5.331], [-4.619, 0.87, 5.349], [-3.09, 3.561, 5.404], [-1.533, 0.89, 5.338], [-6.17, -1.805, 7.198], [-3.051, -1.772, 7.202], [-1.526, 0.9, 7.21], [-7.669, 0.918, 7.221], [-4.621, 0.835, 7.229], [-3.105, 3.568, 7.326], [-4.586, -2.598, 7.838], [-6.191, -0.066, 7.842], [-3.038, 0.004, 7.849], [-1.564, 2.648, 7.868], [-4.662, 2.59, 7.895], [-6.125, -5.245, 7.901], [-6.432, -0.429, 9.703], [-4.376, -2.219, 9.705], [-4.975, 2.139, 9.739], [-2.928, 0.122, 9.742], [-1.685, 2.523, 9.752], [-5.834, -4.776, 9.752], [-6.918, 1.34, 10.944], [-4.725, -0.162, 11.017], [-6.058, -2.548, 11.036], [-8.183, -1.022, 11.096], [-2.6, -1.646, 11.119], [-3.358, 2.044, 11.149], [-1.279, 0.576, 11.185], [-3.849, 3.981, 12.793], [-5.205, 1.71, 12.815], [-5.572, -4.399, 12.816], [-6.462, -0.573, 12.83], [-4.322, -2.114, 12.836], [-1.627, 2.472, 12.878], [-3.023, 0.174, 12.886], [-1.202, 0.549, 14.435], [-2.538, -1.732, 14.446], [-8.242, -0.959, 14.45], [-3.43, 2.089, 14.448], [-6.928, 1.318, 14.483], [-6.036, -2.49, 14.483], [-4.755, -0.201, 14.493], [-5.62, -4.396, 16.114], [-6.501, -0.588, 16.133], [-4.286, -2.104, 16.122], [-3.856, 3.984, 16.099], [-1.659, 2.458, 16.103], [-5.171, 1.704, 16.123], [-2.962, 0.181, 16.098], [-8.264, -0.968, 17.758], [-6.048, -2.499, 17.762], [-6.942, 1.323, 17.759], [-3.407, 2.079, 17.751], [-1.216, 0.554, 17.764], [-4.717, -0.207, 17.752], [-2.532, -1.718, 17.761], [-5.612, -4.391, 19.431], [-6.492, -0.587, 19.376], [-4.284, -2.107, 19.428], [-3.855, 3.988, 19.413], [-1.662, 2.448, 19.399], [-5.171, 1.708, 19.38], [-2.971, 0.171, 19.417]]}, "structure_relaxed_in_r2scan": {"lattice_angstrom": [[-3.077, 5.329, 0.0], [-6.153, -5.329, 0.0], [-1.745, 1.076, 36.588]], "species": ["Ni", "Ni", "Ni", "Ni", "Ni", "Ni", "Ni", "Zn", "Zn", "Zn", "Zn", "Zn", "Zn", "Zn", "Ni", "Ni", "Ni", "Ni", "Ni", "Ni", "Ni", "Si", "Si", "Si", "Si", "Si", "Si", "C", "C", "C", "C", "C", "C", "Si", "Si", "Si", "Si", "Si", "Si", "C", "C", "C", "C", "C", "C", "Si", "Si", "Si", "Si", "Si", "Si", "C", "C", "C", "C", "C", "C", "Si", "Si", "Si", "Si", "Si", "Si", "C", "C", "C", "C", "C", "C", "Si", "Si", "Si", "Si", "Si", "Si", "C", "C", "C", "C", "C", "C", "Si", "Si", "Si", "Si", "Si", "Si", "C", "C", "C", "C", "C", "C", "Si", "Si", "Si", "Si", "Si", "Si", "C", "C", "C", "C", "C", "C", "Si", "Si", "Si", "Si", "Si", "Si", "C", "C", "C", "C", "C", "C", "Si", "Si", "Si", "Si", "Si", "Si", "Ni", "Ni", "Ni", "Ni", "Ni", "Ni", "Ni", "Zn", "Zn", "Zn", "Zn", "Zn", "Zn", "Zn", "Ni", "Ni", "Ni", "Ni", "Ni", "Ni", "Ni", "Zn", "Zn", "Zn", "Zn", "Zn", "Zn", "Zn", "Ni", "Ni", "Ni", "Ni", "Ni", "Ni", "Ni", "Zn", "Zn", "Zn", "Zn", "Zn", "Zn", "Zn"], "cartesian_positions_angstrom": [[-3.026, -1.263, -15.56], [-1.686, 1.005, -15.548], [-6.479, -2.045, -15.543], [-4.35, -3.557, -15.537], [-5.138, 0.243, -15.531], [-3.837, 2.53, -15.485], [-8.723, -0.523, -15.483], [-5.669, 2.155, -13.942], [-6.127, -3.926, -13.882], [-6.895, -0.164, -13.911], [-1.33, -0.885, -13.89], [-4.733, -1.648, -13.84], [-2.014, 2.887, -13.827], [-3.367, 0.617, -13.818], [-8.718, -0.529, -12.387], [-3.873, 2.568, -12.369], [-4.342, -3.667, -12.291], [-5.172, 0.363, -12.245], [-3.031, -1.467, -12.035], [-6.396, -1.939, -12.04], [-1.616, 0.948, -11.998], [-1.453, -0.909, -10.457], [-6.104, -3.584, -10.437], [-6.136, 1.762, -10.423], [-4.629, -0.874, -10.397], [-3.105, 1.798, -10.386], [-7.727, -0.875, -10.393], [-3.055, -1.776, -9.803], [-1.523, 0.882, -9.794], [-6.153, -1.785, -9.784], [-4.608, 0.89, -9.723], [-7.671, 0.882, -9.722], [-3.059, 3.546, -9.686], [-3.07, -1.765, -7.9], [-1.536, 0.891, -7.898], [-6.161, -1.779, -7.888], [-4.622, 0.889, -7.854], [-7.69, 0.896, -7.855], [-3.079, 3.556, -7.838], [-3.071, 0.005, -7.255], [-4.611, -2.649, -7.256], [-4.625, 2.67, -7.235], [-1.534, 2.661, -7.243], [-6.156, -0.005, -7.238], [-0.004, 0.012, -7.235], [-6.155, -0.002, -5.351], [-4.621, 2.668, -5.349], [-4.614, -2.656, -5.359], [-3.074, 0.002, -5.358], [-1.535, 2.663, -5.353], [-0.003, 0.007, -5.349], [-7.692, 0.893, -4.718], [-3.079, -1.772, -4.715], [-6.154, -1.777, -4.715], [-4.615, 0.888, -4.718], [-3.077, 3.554, -4.718], [-1.541, 0.889, -4.713], [-7.692, 0.888, -2.831], [-3.077, -1.776, -2.831], [-6.153, -1.776, -2.831], [-4.615, 0.888, -2.831], [-3.077, 3.553, -2.831], [-1.538, 0.888, -2.831], [-6.153, -3.553, -2.204], [-4.615, -0.888, -2.204], [-7.692, -0.888, -2.204], [-6.153, 1.776, -2.204], [-1.538, -0.888, -2.204], [-3.077, 1.776, -2.204], [-6.153, -3.553, -0.317], [-4.615, -0.888, -0.317], [-7.692, -0.888, -0.317], [-6.153, 1.776, -0.317], [-1.538, -0.888, -0.317], [-3.077, 1.776, -0.317], [-6.153, 0.0, 0.307], [-4.615, 2.664, 0.307], [-4.615, -2.664, 0.307], [-3.077, 0.0, 0.307], [-1.538, 2.664, 0.307], [0.0, 0.0, 0.307], [-6.153, 0.0, 2.2], [-4.615, 2.664, 2.2], [-4.615, -2.664, 2.2], [-3.077, 0.0, 2.2], [-1.538, 2.664, 2.2], [0.0, 0.0, 2.2], [-6.153, -3.553, 2.831], [-4.615, -0.888, 2.831], [-7.692, -0.888, 2.831], [-6.153, 1.776, 2.831], [-1.538, -0.888, 2.831], [-3.077, 1.776, 2.831], [-6.15, -3.558, 4.705], [-4.613, -0.9, 4.712], [-7.7, -0.89, 4.731], [-6.145, 1.774, 4.713], [-1.531, -0.886, 4.717], [-3.079, 1.78, 4.736], [-7.682, 0.899, 5.34], [-3.06, -1.775, 5.327], [-6.158, -1.792, 5.323], [-4.617, 0.869, 5.347], [-3.09, 3.56, 5.401], [-1.529, 0.889, 5.333], [-6.166, -1.805, 7.196], [-3.047, -1.772, 7.206], [-1.52, 0.9, 7.213], [-7.666, 0.917, 7.224], [-4.616, 0.833, 7.234], [-3.098, 3.561, 7.336], [-4.582, -2.594, 7.83], [-6.188, -0.071, 7.837], [-3.029, 0.004, 7.842], [-1.555, 2.644, 7.862], [-4.659, 2.586, 7.899], [-6.119, -5.247, 7.9], [-6.43, -0.43, 9.7], [-4.373, -2.226, 9.695], [-4.97, 2.141, 9.752], [-2.932, 0.111, 9.727], [-1.668, 2.522, 9.744], [-5.844, -4.788, 9.755], [-6.94, 1.334, 10.926], [-4.716, -0.136, 10.994], [-6.062, -2.51, 11.02], [-8.194, -1.03, 11.097], [-2.606, -1.642, 11.121], [-3.341, 2.06, 11.147], [-1.297, 0.591, 11.175], [-3.854, 3.986, 12.797], [-5.21, 1.716, 12.817], [-5.575, -4.396, 12.814], [-6.46, -0.559, 12.828], [-4.328, -2.111, 12.838], [-1.615, 2.478, 12.894], [-3.032, 0.183, 12.897], [-1.198, 0.558, 14.447], [-2.545, -1.725, 14.46], [-8.242, -0.955, 14.467], [-3.436, 2.096, 14.466], [-6.935, 1.322, 14.503], [-6.028, -2.474, 14.509], [-4.763, -0.199, 14.518], [-5.626, -4.389, 16.139], [-6.509, -0.584, 16.16], [-4.279, -2.098, 16.154], [-3.862, 3.99, 16.116], [-1.659, 2.46, 16.125], [-5.175, 1.708, 16.143], [-2.958, 0.188, 16.122], [-8.272, -0.964, 17.778], [-6.052, -2.492, 17.787], [-6.944, 1.326, 17.787], [-3.413, 2.09, 17.768], [-1.214, 0.553, 17.794], [-4.721, -0.195, 17.771], [-2.524, -1.717, 17.792], [-5.615, -4.386, 19.447], [-6.497, -0.586, 19.385], [-4.288, -2.101, 19.438], [-3.851, 3.996, 19.434], [-1.67, 2.449, 19.406], [-5.168, 1.713, 19.394], [-2.975, 0.174, 19.424]]}}], "notes_on_the_results": {"notes": ["the search could add or remove atoms at the chemical potentials given, as if from a reservoir, and the interface energy includes what that gained; had the two crystals been their only source, with pure elements left over, the same cells would give 1.88 J/m², or less if those elements reacted in turn"]}, "run_times": ["structure search with the learned potential PET-MAD, 5 runs (102 to 232 atoms): 591 to 1,543 s each on 16 vCPUs (AMD EPYC).", "r²SCAN relaxation in our DFT code, 4 runs (102 to 187 atoms): 112 to 246 s each on 16 vCPUs (AMD EPYC, Intel Xeon).", "r²SCAN single point in our DFT code (187 atoms): 1,775 s on 16 vCPUs (AMD EPYC).", "r²SCAN single point in our DFT code, 3 runs (102 to 165 atoms): 80 to 400 s each on 16 vCPUs (AMD EPYC, Intel Xeon)."]}